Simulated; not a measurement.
{"series": "Ions by the loss of OMe from Ge(OMe)3X, in the gas", "what_changes": "the ligand X", "about": "These values are gathered from the members' own records, and the series may have further members that aren't given here. A pair of members is compared in the methods that have both. The methods disagree on it if two put it in opposite orders, each by more than any stated margin, and it's otherwise too close to tell if one is within that margin. Signs are counted likewise. A percentage is null where the mean size is within the margin. Agreement between methods doesn't show that they're right.", "quantities": [{"quantity": "the threshold at 0 K of dissociative attachment, with the electron on what is lost, in eV", "methods_and_checks": ["A threshold is the least energy that an electron has to bring for the parts at rest, with no barrier or resonance calculated, and a negative one means that the step gives out energy. Single points in PySCF, in a triple-zeta basis with diffuse functions (quadruple zeta for CCSD(T)), on ωB97X-D3(BJ) structures, with a shared spin–orbit shift and, unless the value is vertical, zero-point energy. A member may never have been made. Each ion has the lowest form that any start reached. Other isomers weren't searched for, and may lie lower. Thresholds of attachment aren't checked against measurements."], "members": [{"member": "e⁻ + GeH(OMe)3 → GeH(OMe)2 + OCH3⁻ (X = H)", "ωB97M-V": 2.36, "PBE0-D3(BJ)": 2.27, "r²SCAN-D4": 2.18, "B2GP-PLYP-D3(BJ)": 2.43, "CCSD(T)": 2.52}, {"member": "e⁻ + GeMe(OMe)3 → GeMe(OMe)2 + OCH3⁻ (X = Me)", "ωB97M-V": 2.45, "PBE0-D3(BJ)": 2.34, "r²SCAN-D4": 2.26, "B2GP-PLYP-D3(BJ)": 2.51}, {"member": "e⁻ + Ge(OMe)4 → Ge(OMe)3 + OCH3⁻ (X = OMe, methoxo)", "ωB97M-V": 2.34, "PBE0-D3(BJ)": 2.24, "r²SCAN-D4": 2.13, "B2GP-PLYP-D3(BJ)": 2.42, "CCSD(T)": 2.53}], "agreement": {"margin": 0.05, "all methods": {"on_each_member's_sign": {"agree": 3, "disagree": 0}, "on_each_pair's_order": {"agree": 2, "disagree": 0, "too_close_to_tell": 1}}, "PBE0-D3(BJ) against ωB97M-V": {"on_each_member's_sign": {"agree": 3, "disagree": 0}, "on_each_pair's_order": {"agree": 2, "disagree": 0, "too_close_to_tell": 1}, "mean_difference": -0.1, "mean_absolute_difference_as_percent_of_the_mean_size": 4.2, "mean_absolute_difference_in_changes_between_members_as_percent_of_their_mean_size": 18.2}, "r²SCAN-D4 against ωB97M-V": {"on_each_member's_sign": {"agree": 3, "disagree": 0}, "on_each_pair's_order": {"agree": 2, "disagree": 0, "too_close_to_tell": 1}, "mean_difference": -0.193, "mean_absolute_difference_as_percent_of_the_mean_size": 8.1, "mean_absolute_difference_in_changes_between_members_as_percent_of_their_mean_size": 27.3}, "B2GP-PLYP-D3(BJ) against ωB97M-V": {"on_each_member's_sign": {"agree": 3, "disagree": 0}, "on_each_pair's_order": {"agree": 2, "disagree": 0, "too_close_to_tell": 1}, "mean_difference": 0.07, "mean_absolute_difference_as_percent_of_the_mean_size": 2.9, "mean_absolute_difference_in_changes_between_members_as_percent_of_their_mean_size": 18.2}, "CCSD(T) against ωB97M-V": {"on_each_member's_sign": {"agree": 2, "disagree": 0}, "on_each_pair's_order": {"agree": 0, "disagree": 0, "too_close_to_tell": 1}, "mean_difference": 0.175, "mean_absolute_difference_as_percent_of_the_mean_size": 7.4, "mean_absolute_difference_in_changes_between_members_as_percent_of_their_mean_size": null}}}, {"quantity": "the threshold at 0 K of dissociative ionisation, in eV", "methods_and_checks": ["A threshold is the least energy that an electron has to bring for the parts at rest, with no barrier or resonance calculated, and a negative one means that the step gives out energy. Single points in PySCF, in a triple-zeta basis with diffuse functions (quadruple zeta for CCSD(T)), on ωB97X-D3(BJ) structures, with a shared spin–orbit shift and, unless the value is vertical, zero-point energy. A member may never have been made. Each ion has the lowest form that any start reached. Other isomers weren't searched for, and may lie lower. The check that follows covers only the members that are marked as within it. On 16 measured thresholds of dissociative ionisation (of halomethanes, three hydrides and three carbonyls), ωB97M-V is off by a mean of 0.25 eV (2.1%), which passes the limit of 3% that was set beforehand, as do its trends."], "members": [{"member": "e⁻ + GeH(OMe)3 → GeH(OMe)2⁺ + OCH3 + 2 e⁻ (X = H)", "ωB97M-V": 10.86, "PBE0-D3(BJ)": 10.73, "r²SCAN-D4": 10.71, "B2GP-PLYP-D3(BJ)": 10.88, "CCSD(T)": 11.02}, {"member": "e⁻ + GeMe(OMe)3 → GeMe(OMe)2⁺ + OCH3 + 2 e⁻ (X = Me)", "ωB97M-V": 10.49, "PBE0-D3(BJ)": 10.33, "r²SCAN-D4": 10.32, "B2GP-PLYP-D3(BJ)": 10.52}, {"member": "e⁻ + Ge(OMe)4 → Ge(OMe)3⁺ + OCH3 + 2 e⁻ (X = OMe, methoxo)", "ωB97M-V": 10.89, "PBE0-D3(BJ)": 10.74, "r²SCAN-D4": 10.71, "B2GP-PLYP-D3(BJ)": 10.89, "CCSD(T)": 11.03}], "agreement": {"margin": 0.05, "all methods": {"on_each_member's_sign": {"agree": 3, "disagree": 0}, "on_each_pair's_order": {"agree": 2, "disagree": 0, "too_close_to_tell": 1}}, "PBE0-D3(BJ) against ωB97M-V": {"on_each_member's_sign": {"agree": 3, "disagree": 0}, "on_each_pair's_order": {"agree": 2, "disagree": 0, "too_close_to_tell": 1}, "mean_difference": -0.147, "mean_absolute_difference_as_percent_of_the_mean_size": 1.4, "mean_absolute_difference_in_changes_between_members_as_percent_of_their_mean_size": 7.5}, "r²SCAN-D4 against ωB97M-V": {"on_each_member's_sign": {"agree": 3, "disagree": 0}, "on_each_pair's_order": {"agree": 2, "disagree": 0, "too_close_to_tell": 1}, "mean_difference": -0.167, "mean_absolute_difference_as_percent_of_the_mean_size": 1.6, "mean_absolute_difference_in_changes_between_members_as_percent_of_their_mean_size": 7.5}, "B2GP-PLYP-D3(BJ) against ωB97M-V": {"on_each_member's_sign": {"agree": 3, "disagree": 0}, "on_each_pair's_order": {"agree": 2, "disagree": 0, "too_close_to_tell": 1}, "mean_difference": 0.0167, "mean_absolute_difference_as_percent_of_the_mean_size": 0.2, "mean_absolute_difference_in_changes_between_members_as_percent_of_their_mean_size": 7.5}, "CCSD(T) against ωB97M-V": {"on_each_member's_sign": {"agree": 2, "disagree": 0}, "on_each_pair's_order": {"agree": 0, "disagree": 0, "too_close_to_tell": 1}, "mean_difference": 0.15, "mean_absolute_difference_as_percent_of_the_mean_size": 1.4, "mean_absolute_difference_in_changes_between_members_as_percent_of_their_mean_size": null}}}, {"quantity": "the threshold at 0 K of dissociative attachment, with the electron on what remains, in eV", "methods_and_checks": ["A threshold is the least energy that an electron has to bring for the parts at rest, with no barrier or resonance calculated, and a negative one means that the step gives out energy. Single points in PySCF, in a triple-zeta basis with diffuse functions (quadruple zeta for CCSD(T)), on ωB97X-D3(BJ) structures, with a shared spin–orbit shift and, unless the value is vertical, zero-point energy. A member may never have been made. Each ion has the lowest form that any start reached. Other isomers weren't searched for, and may lie lower. Thresholds of attachment aren't checked against measurements."], "members": [{"member": "e⁻ + GeH(OMe)3 → GeH(OMe)2⁻ + OCH3 (X = H)", "ωB97M-V": 1.67, "PBE0-D3(BJ)": 1.62, "r²SCAN-D4": 1.57, "B2GP-PLYP-D3(BJ)": 1.89, "CCSD(T)": 1.93}, {"member": "e⁻ + GeMe(OMe)3 → GeMe(OMe)2⁻ + OCH3 (X = Me)", "ωB97M-V": 1.87, "PBE0-D3(BJ)": 1.83, "r²SCAN-D4": 1.76, "B2GP-PLYP-D3(BJ)": 2.07}, {"member": "e⁻ + Ge(OMe)4 → Ge(OMe)3⁻ + OCH3 (X = OMe, methoxo)", "ωB97M-V": 1.19, "PBE0-D3(BJ)": 1.18, "r²SCAN-D4": 1.11, "B2GP-PLYP-D3(BJ)": 1.44, "CCSD(T)": 1.5}], "agreement": {"margin": 0.05, "all methods": {"on_each_member's_sign": {"agree": 3, "disagree": 0}, "on_each_pair's_order": {"agree": 3, "disagree": 0}}, "PBE0-D3(BJ) against ωB97M-V": {"on_each_member's_sign": {"agree": 3, "disagree": 0}, "on_each_pair's_order": {"agree": 3, "disagree": 0}, "mean_difference": -0.0333, "mean_absolute_difference_as_percent_of_the_mean_size": 2.1, "mean_absolute_difference_in_changes_between_members_as_percent_of_their_mean_size": 5.9}, "r²SCAN-D4 against ωB97M-V": {"on_each_member's_sign": {"agree": 3, "disagree": 0}, "on_each_pair's_order": {"agree": 3, "disagree": 0}, "mean_difference": -0.0967, "mean_absolute_difference_as_percent_of_the_mean_size": 6.1, "mean_absolute_difference_in_changes_between_members_as_percent_of_their_mean_size": 4.4}, "B2GP-PLYP-D3(BJ) against ωB97M-V": {"on_each_member's_sign": {"agree": 3, "disagree": 0}, "on_each_pair's_order": {"agree": 3, "disagree": 0}, "mean_difference": 0.223, "mean_absolute_difference_as_percent_of_the_mean_size": 14.2, "mean_absolute_difference_in_changes_between_members_as_percent_of_their_mean_size": 7.4}, "CCSD(T) against ωB97M-V": {"on_each_member's_sign": {"agree": 2, "disagree": 0}, "on_each_pair's_order": {"agree": 1, "disagree": 0}, "mean_difference": 0.285, "mean_absolute_difference_as_percent_of_the_mean_size": 19.9, "mean_absolute_difference_in_changes_between_members_as_percent_of_their_mean_size": 10.4}}}]}